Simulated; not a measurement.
{"formula": "La5Np2S12", "space_group": "C2/m", "property": "magnetic ordering temperature, exchange couplings and magnons", "method": {"name": "r²SCAN linear response, with a classical Monte Carlo", "program": "The DFT code and UppASD 6.0.2", "known_error": "Our tests had too few crystals with such spins to give its error."}, "notes": ["These values belong to the calculated collinear order, which may well not be the real one, and another order would have others.", "The spins are turned slightly, with all the electrons free to relax, and the energy is mapped on E = −Σ J e·e over pairs of unit vectors, so a positive J favours parallel spins.", "The response is on a k-mesh of 60 points, with 202 empty bands and a smearing of 0.05 eV.", "The Curie–Weiss temperature is much rougher than an ordering temperature, and can have the wrong sign where couplings compete.", "With the same couplings, quantum spins S would have mean-field and Curie–Weiss temperatures (S + 1)/S times as large as these classical ones.", "An element's sites are numbered as they come in the structure.", "The remaining notes are on the crystal's structure and ground state.", "A partly filled 5f shell has several states in r²SCAN, and a calculation can end in one that is up to 0.1 eV per atom above the lowest, with another gap and another ranking of the magnetic orders.", "The ground state's moments on neptunium are the spins alone, without the orbital moments that spin–orbit coupling brings. The real moments on neptunium, and their order, may be quite different, or they may vanish.", "r²SCAN puts the filled 5f levels of neptunium too high and the empty ones too low, so the real gap may be much wider than r²SCAN's.", "The ground state's two gaps alone don't show whether spin–orbit coupling has inverted the bands.", "With spin–orbit coupling a gap in r²SCAN+rVV10 is usually too narrow, unless the bands are inverted, so it needn't be nearer the real one than the gap without.", "r²SCAN+rVV10 can choose the wrong magnetic order, or give one to a crystal that really has none."], "caution": "Some of these results are doubtful; see the notes after them.", "structure": {"cell": {"a": 15.737, "b": 7.579, "c": 9.165, "beta": 107.64}, "sites": [["La", "2a", 0, 0, 0], ["La", "4i", 0.296, 0, 0.1365], ["La", "4i", 0.3103, 0, 0.6745], ["Np", "4h", 0, 0.2515, 0.5], ["S", "4i", 0.003, 0, 0.3078], ["S", "4i", 0.4979, 0, 0.2903], ["S", "8j", 0.1498, 0.2518, 0.0682], ["S", "8j", 0.1715, 0.2683, 0.5871]], "relaxed_in": "r²SCAN+rVV10", "starting_structure": "a calculated one from the Alexandria database"}, "values": {"curie_temperature_K": null}, "ground_state": {"method": "r²SCAN+rVV10", "program": "dft", "energy_above_hull_meV_per_atom": 143, "magnetic_order": "ferromagnetic", "kind_of_order_is_decided_in_this_method": false}, "notes_on_the_results": {"notes": ["Because of the f moments of Np, none of the figures below is given as a value.", "In this calculation it is an insulator, with a gap of 0.50 eV. That is judged on a k-mesh, between whose points so narrow a gap may close. Its spins are Np 2.50 μB, with what they induce around them. The moment on S4 (0.11 μB) counts as induced, and not as a spin. Spin–orbit coupling is left out, and the functional describes the f moments of Np badly, so what follows may be far from the truth.", "The chief couplings in meV, each with the first atom's number of such neighbours: Np–Np +7.7 (1 at 3.77 Å), +15.5 (1 at 3.81 Å), +0.46 (1 at 7.58 Å), −0.18 (1 at 7.58 Å), +0.34 (2 at 7.87 Å), −0.17 (2 at 10.80 Å), −0.02 (2 at 10.80 Å).", "All of one atom's couplings add up to: Np +24.2 meV. The model fades them out between 7 and 14 Å, and each sum is of the faded ones, though the chief couplings are given whole.", "Cooled in UppASD, the model ends in another collinear order, 0.08 meV per spin below this order. That gain is 0.6% of the cooled state's energy. In that state the Np–Np pairs at 9.16 Å that are parallel in this order have a mean cosine of −1.00, and the Np–Np pairs at 10.80 Å that are parallel in this order have a mean cosine of −1.00.", "In a classical Monte Carlo (UppASD) the cooled state orders at 19 K, against 94 K in mean field. That state isn't the collinear order that was calculated. In one direction its order has next to no stiffness, since its layers or chains are hardly coupled or since couplings cancel, and a lone layer or chain of such spins never quite orders. So the Monte Carlo's figure is only an estimate: the temperature at which the order spreads across the finite sample that was simulated, or across one of its layers. Whether and where the real crystal orders would depend on its anisotropy and on quantum fluctuations, which are left out. The Curie–Weiss temperature is +88 K for these classical spins.", "The remaining notes are on the crystal's structure and ground state.", "The magnetic order is undecided, since an order that lay near or below parallel spins in rougher runs has no final run on this structure.", "The gap depends on the magnetic order: on the k-points of the final runs in r²SCAN+rVV10, an order with opposed spins at +18.4 meV per Np has a gap about 0.4 eV wider than the given order's.", "A distortion to a lower symmetry shifts atoms by up to 0.06 Å, which is averaged out in the structure that is given."]}, "run_times": {"this_property": ["r²SCAN single point (19 atoms, 36 k-points, spin-polarised, light settings): 33 s on 16 vCPUs (AMD EPYC).", "r²SCAN single point with exchange couplings (19 atoms, 60 k-points, spin-polarised): 5.7 min on 32 vCPUs (AMD EPYC).", "UppASD, classical Heisenberg Monte Carlo temperature scan with the model's ground state (2 spins and 42 couplings per cell, supercells of some thousands of spins): 47 s on 16 vCPUs (AMD EPYC).", "Together these used 3.4 vCPU-hours."]}}